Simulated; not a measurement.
{"material": "amorphous SiO₂/largely crystalline HfO₂ with an oxide layer of 75% Gd and 25% Dy", "family": "dipole layers between amorphous silica and largely crystalline hafnia", "design": {"dopant": "Dy", "codopant": "Gd", "share": 75}, "added_cations_1e14_per_cm2": {"Dy": 1.81, "Gd": 5.44}, "method": "Learned potentials made this structure. NEP89 quenched the two films, and PET-MAD relaxed them, and then, with every mass set to 25 u, melted the middle of the stack at 5000 K, held it at 3200 K for 4.5 ps, cooled it to 1400 K in 9 ps and then to 100 K, and relaxed it. r²SCAN in VASP at 420 eV (PAW, Γ point, dipole correction) then relaxed it for up to 12 steps, towards 0.12 eV/Å. Atoms tagged 0 stayed where the potentials put them, and those tagged 2 moved as one body. A threshold shift is the vacuum step of a blank, which is the same stack with a layer of HfO₂, less this stack's. The learned potential is poor for open 4f shells, so it melted Y in place of Dy, and only the DFT relaxation tells the two apart. There Dy is trivalent, with its 4f electrons held in the core, so their levels are left out of the gap. The learned potential is poor for open 4f shells, so it melted Y in place of Gd, and only the DFT relaxation tells the two apart. There Gd is trivalent, with its 4f electrons held in the core, so their levels are left out of the gap. Our DFT code has no PAW file of Eu, Gd or Yb with 4f in the core, so VASP calculated these cells. The undoped ones are our DFT code's.", "check_against_measurements": "This method missed its check: for six elements, differences between mean shifts were 0.32 V off, where 0.25 was allowed and predicting no change gives 0.44. That supports a large change's direction, and not its size. The other quantities are unchecked. Measured with Dy alone, in other stacks: about −0.25 V from a 1 nm cap, of which an unknown share reached the interface (Van Elshocht et al., Journal of Vacuum Science and Technology B 27, 209, 2009). Measured with Gd alone, in other stacks: about −0.35 V from a cap of unknown dose, though +0.11 V without the gate's silicon overlayer (Caraveo-Frescas et al., Applied Physics Letters, 2012).", "limits": "There is no silicon channel, gate metal or fixed charge, and the layer was put at the interface by hand. The potentials have no explicit long-range electrostatics. PET-MAD's energies favour large dipoles more than r²SCAN's do, so it probably exaggerates differences between layers. The slab's free faces can set its gap. The melt's height is fixed by an assumed volume for each oxide, which the added thickness mostly repeats.", "note": "This is one small glass. Its step scatters from glass to glass by 0.6 to 1.2 V, depending on the layer, so only the mean of many is a prediction. A state's shares are of its weight inside VASP's PAW spheres, and another division would give other shares.", "caution": "Some of these results are doubtful; see the notes after them.", "zero_of_the_shifts": "The blank only adds HfO₂ to HfO₂, which should shift nothing, yet its vacuum step lies 0.26 ± 0.05 V from that of the stack with no layer, for an unknown cause. So the zero of these shifts is unsure by about that much, and those from the blank were mostly more negative than the measured ones.", "threshold_shift_of_all_cells_V": {"mean": -0.475, "standard_error": 0.069, "cells": 128, "mean_from_the_stack_with_no_layer": -0.21}, "r2SCAN": {"vacuum_step_hafnia_less_silica_eV": -0.547, "slab_gap_eV": 3.565, "highest_filled_state_shares": {"O": 0.93, "Si": 0.0, "Hf": 0.03, "Dy": 0.01, "Gd": 0.03}, "lowest_empty_state_shares": {"O": 0.62, "Si": 0.31, "Hf": 0.01, "Dy": 0.0, "Gd": 0.05}, "threshold_shift_V": -1.381, "largest_force_left_eV_per_angstrom": 0.363, "dopants": {"Dy": {"effective_coordination_number": 5.55, "oxygen_bond_angstrom": 2.279, "share_of_its_oxygens_on_Si": 0.25, "share_of_its_oxygens_on_Hf": 0.83}, "Gd": {"effective_coordination_number": 5.43, "oxygen_bond_angstrom": 2.293, "share_of_its_oxygens_on_Si": 0.43, "share_of_its_oxygens_on_Hf": 0.67}}, "Si_O_Si_bridges": 40, "oxygens_on_one_Si": 15, "O_O_bonds": 0}, "structure_from_the_learned_potentials": {"cell_angstrom": [10.5, 10.5, 29.0], "elements": "O O O O Si O O Si Si Si O O Si O O O O Si Si O O O O O Si Si O Si O O O O O Si Si Si O Si Si Si Si O O O O O O Si O O O O O O O O O O Si Si Si O O Si O O Si O O O Si O O O O O Hf O O Hf O O O O Hf O O O O O O O Hf O Hf O Hf O O Hf O O Hf Hf Hf Hf O Hf Hf O O Hf O O Hf O O O O O O Hf Hf O Hf O O O O O Hf Hf Hf O O Hf O Hf O O Hf O O O O Dy Gd O O O Gd Gd O Dy Gd Gd Gd O O O O O O O", "tags": "10110100000110001001000101100101011111111000110110010101111011101001000121111222212212211111221112221112111221121212212121112112121222221221122211111111111111111111", "positions_angstrom": [[1.812, 5.79, 10.653], [8.428, 9.501, 7.297], [1.225, 2.611, 9.472], [0.874, 6.578, 13.175], [6.46, 1.243, 5.82], [8.094, 8.128, 12.148], [7.334, 5.438, 5.537], [0.918, 10.482, 6.335], [5.293, 10.36, 8.065], [8.407, 6.592, 5.996], [3.147, 2.494, 5.903], [7.378, 6.106, 10.536], [6.979, 1.789, 12.012], [2.041, 4.934, 5.874], [6.105, 4.55, 7.787], [6.341, 0.931, 7.413], [5.146, 0.012, 9.651], [0.314, 2.493, 8.147], [7.405, 8.448, 7.992], [2.873, 9.245, 9.536], [0.814, 1.424, 7.057], [8.409, 8.034, 5.165], [5.873, 8.886, 7.604], [4.858, 3.82, 10.32], [0.693, 5.272, 6.741], [4.911, 2.783, 15.494], [8.044, 2.225, 13.115], [3.574, 0.929, 5.949], [9.287, 2.164, 8.54], [8.179, 3.646, 10.431], [3.861, 0.274, 7.424], [5.471, 1.799, 12.302], [2.281, 0.068, 5.436], [1.282, 9.296, 9.153], [2.116, 6.105, 12.257], [7.193, 7.689, 10.918], [4.918, 6.97, 16.043], [0.745, 6.362, 9.569], [8.818, 2.185, 10.102], [6.059, 7.426, 14.956], [3.741, 10.295, 10.451], [7.872, 6.982, 7.488], [10.147, 10.115, 5.386], [5.003, 0.852, 5.15], [5.345, 1.508, 16.436], [0.567, 7.964, 9.726], [0.218, 3.897, 7.406], [8.619, 5.15, 10.888], [1.502, 1.917, 12.313], [9.927, 5.966, 5.97], [1.153, 6.205, 7.969], [3.175, 7.33, 12.188], [7.592, 0.254, 5.16], [2.968, 1.212, 10.593], [3.555, 4.084, 7.914], [7.547, 1.252, 10.607], [4.075, 9.719, 11.926], [5.581, 7.786, 11.113], [1.202, 1.49, 10.714], [6.264, 4.364, 6.155], [4.517, 8.179, 12.258], [0.738, 0.056, 10.001], [5.18, 7.98, 13.696], [4.898, 4.13, 8.828], [9.868, 5.598, 9.955], [6.743, 2.852, 5.706], [3.355, 4.049, 6.288], [2.878, 4.86, 12.984], [0.94, 9.397, 7.539], [4.732, 4.597, 5.6], [8.635, 9.6, 5.688], [7.569, 8.542, 9.58], [4.582, 9.567, 22.034], [8.42, 2.43, 18.086], [3.291, 9.761, 18.229], [3.232, 0.919, 20.176], [2.102, 2.674, 16.217], [7.35, 0.821, 23.794], [2.052, 9.565, 21.828], [0.81, 2.568, 23.416], [7.35, 7.823, 23.806], [6.072, 7.855, 19.744], [7.35, 4.316, 23.8], [4.907, 4.321, 23.842], [7.099, 9.556, 19.741], [4.907, 7.815, 23.845], [4.586, 2.57, 22.029], [2.164, 8.226, 15.692], [8.36, 9.712, 18.151], [3.085, 2.428, 18.066], [3.27, 4.298, 20.131], [8.114, 4.293, 20.217], [6.055, 2.568, 23.423], [9.829, 9.567, 22.037], [4.588, 0.879, 18.556], [4.15, 3.996, 16.358], [7.295, 2.458, 19.762], [4.908, 0.82, 23.845], [7.301, 6.076, 21.845], [6.054, 9.567, 23.426], [9.926, 7.988, 15.871], [3.215, 7.813, 20.156], [4.343, 4.361, 18.369], [0.805, 6.068, 23.419], [1.88, 9.55, 19.598], [0.715, 9.562, 15.703], [8.55, 0.819, 20.157], [3.467, 7.818, 22.314], [6.05, 6.069, 23.426], [3.584, 2.399, 14.608], [0.597, 9.736, 17.82], [8.714, 7.819, 22.327], [0.702, 0.816, 19.814], [7.3, 9.569, 21.841], [7.382, 6.175, 19.693], [4.584, 6.07, 22.026], [10.162, 4.322, 23.847], [5.756, 5.646, 18.622], [2.104, 7.821, 23.792], [0.611, 2.343, 17.743], [9.83, 6.071, 22.033], [1.745, 2.55, 19.653], [9.755, 0.825, 18.237], [0.796, 7.696, 19.427], [3.47, 4.319, 22.311], [5.573, 2.854, 18.808], [9.995, 1.797, 11.133], [2.057, 2.57, 21.828], [0.769, 4.419, 19.388], [2.104, 4.315, 23.785], [1.914, 6.086, 19.732], [3.472, 0.818, 22.311], [8.718, 4.32, 22.326], [10.163, 0.819, 23.845], [9.833, 2.572, 22.033], [0.809, 9.565, 23.418], [3.005, 6.04, 17.985], [8.72, 0.819, 22.323], [2.103, 0.816, 23.782], [1.246, 1.161, 15.249], [7.765, 4.357, 14.112], [2.054, 6.074, 21.832], [10.161, 7.816, 23.85], [7.306, 2.574, 21.839], [10.383, 9.704, 13.806], [2.737, 6.211, 15.537], [10.246, 1.322, 13.606], [6.095, 3.411, 14.642], [7.107, 6.22, 14.516], [9.334, 0.542, 16.164], [7.207, 0.01, 16.328], [4.558, 7.846, 18.187], [8.538, 7.868, 20.171], [9.63, 7.92, 18.031], [3.534, 2.843, 12.352], [9.771, 4.164, 17.442], [9.494, 7.615, 13.693], [5.829, 9.813, 17.973], [1.324, 4.453, 16.102], [8.824, 5.102, 12.5], [9.063, 3.947, 15.398], [5.986, 0.756, 20.028], [6.987, 8.655, 15.418], [8.656, 5.983, 18.126]]}, "structure_after_r2SCAN": {"cell_angstrom": [10.5, 10.5, 29.0], "elements": "O O O O Si O O Si Si Si O O Si O O O O Si Si O O O O O Si Si O Si O O O O O Si Si Si O Si Si Si Si O O O O O O Si O O O O O O O O O O Si Si Si O O Si O O Si O O O Si O O O O O Hf O O Hf O O O O Hf O O O O O O O Hf O Hf O Hf O O Hf O O Hf Hf Hf Hf O Hf Hf O O Hf O O Hf O O O O O O Hf Hf O Hf O O O O O Hf Hf Hf O O Hf O Hf O O Hf O O O O Dy Gd O O O Gd Gd O Dy Gd Gd Gd O O O O O O O", "tags": "10110100000110001001000101100101011111111000110110010101111011101001000121111222212212211111221112221112111221121212212121112112121222221221122211111111111111111111", "positions_angstrom": [[1.684, 5.681, 10.598], [8.428, 9.501, 7.297], [1.204, 2.631, 9.476], [0.804, 6.656, 13.037], [6.46, 1.243, 5.82], [7.891, 8.142, 12.096], [7.334, 5.438, 5.537], [0.918, 10.482, 6.335], [5.293, 10.36, 8.065], [8.407, 6.592, 5.996], [3.147, 2.494, 5.903], [7.261, 6.103, 10.439], [6.831, 1.702, 11.883], [2.041, 4.934, 5.874], [6.105, 4.55, 7.787], [6.341, 0.931, 7.413], [5.117, 0.043, 9.642], [0.314, 2.493, 8.147], [7.405, 8.448, 7.992], [2.847, 9.274, 9.526], [0.814, 1.424, 7.057], [8.409, 8.034, 5.165], [5.873, 8.886, 7.604], [4.864, 3.869, 10.331], [0.693, 5.272, 6.741], [4.875, 3.003, 15.133], [7.861, 2.153, 13.007], [3.574, 0.929, 5.949], [9.287, 2.164, 8.54], [8.087, 3.653, 10.273], [3.861, 0.274, 7.424], [5.324, 1.651, 12.157], [2.281, 0.068, 5.436], [1.255, 9.315, 9.161], [2.031, 6.156, 12.143], [7.078, 7.686, 10.827], [5.08, 7.016, 15.816], [0.679, 6.368, 9.522], [8.749, 2.184, 10.062], [6.178, 7.428, 14.696], [3.714, 10.321, 10.448], [7.872, 6.982, 7.488], [10.147, 10.115, 5.386], [5.003, 0.852, 5.15], [5.376, 1.768, 16.067], [0.561, 7.968, 9.736], [0.218, 3.897, 7.406], [8.534, 5.156, 10.696], [1.43, 2.066, 12.266], [9.927, 5.966, 5.97], [1.153, 6.205, 7.969], [3.051, 7.39, 11.927], [7.592, 0.254, 5.16], [2.895, 1.204, 10.595], [3.555, 4.084, 7.914], [7.463, 1.241, 10.49], [4.069, 9.708, 11.906], [5.458, 7.806, 10.856], [1.123, 1.515, 10.72], [6.264, 4.364, 6.155], [4.447, 8.133, 12.07], [0.678, 0.076, 9.987], [5.165, 7.685, 13.427], [4.898, 4.13, 8.828], [9.746, 5.659, 9.757], [6.743, 2.852, 5.706], [3.355, 4.049, 6.288], [2.87, 5.017, 12.951], [0.94, 9.397, 7.539], [4.732, 4.597, 5.6], [8.635, 9.6, 5.688], [7.595, 8.562, 9.562], [4.551, 9.795, 21.6], [8.418, 2.663, 17.708], [3.245, 10.027, 17.822], [3.206, 1.143, 19.769], [2.079, 2.821, 15.92], [7.32, 1.048, 23.359], [2.022, 9.793, 21.393], [0.78, 2.795, 22.982], [7.32, 8.051, 23.371], [6.078, 8.091, 19.284], [7.32, 4.544, 23.365], [4.877, 4.549, 23.408], [7.081, 9.79, 19.315], [4.877, 8.043, 23.41], [4.556, 2.797, 21.594], [2.478, 8.345, 15.37], [8.33, 9.943, 17.705], [3.072, 2.656, 17.712], [3.234, 4.518, 19.742], [8.118, 4.514, 19.794], [6.025, 2.796, 22.988], [9.799, 9.794, 21.602], [4.583, 1.115, 18.174], [4.154, 4.221, 16.006], [7.277, 2.689, 19.348], [4.878, 1.048, 23.41], [7.271, 6.304, 21.41], [6.024, 9.795, 22.991], [10.186, 8.033, 15.641], [3.187, 8.038, 19.733], [4.318, 4.569, 18.023], [0.775, 6.296, 22.984], [1.856, 9.778, 19.196], [0.993, 9.581, 15.404], [8.524, 1.039, 19.728], [3.437, 8.045, 21.879], [6.02, 6.296, 22.991], [3.518, 2.522, 14.361], [0.578, 9.947, 17.428], [8.684, 8.047, 21.893], [0.67, 1.018, 19.411], [7.27, 9.797, 21.406], [7.36, 6.394, 19.292], [4.554, 6.297, 21.591], [10.132, 4.549, 23.412], [5.709, 5.819, 18.356], [2.073, 8.049, 23.357], [0.59, 2.548, 17.394], [9.8, 6.299, 21.598], [1.708, 2.751, 19.278], [9.718, 1.044, 17.81], [0.788, 7.912, 19.037], [3.44, 4.546, 21.876], [5.556, 3.062, 18.415], [9.908, 1.81, 11.112], [2.027, 2.798, 21.393], [0.757, 4.635, 19.0], [2.074, 4.542, 23.35], [1.893, 6.296, 19.321], [3.442, 1.046, 21.876], [8.688, 4.548, 21.891], [10.133, 1.047, 23.411], [9.803, 2.799, 21.598], [0.779, 9.793, 22.983], [2.985, 6.202, 17.594], [8.69, 1.047, 21.888], [2.073, 1.043, 23.347], [1.326, 1.176, 15.108], [7.76, 4.377, 13.811], [2.024, 6.302, 21.398], [10.131, 8.044, 23.415], [7.276, 2.801, 21.404], [10.462, 9.771, 13.629], [2.846, 6.239, 15.193], [10.11, 1.434, 13.639], [5.917, 3.678, 14.126], [7.307, 6.26, 14.376], [9.238, 0.846, 15.752], [7.131, 0.22, 15.86], [4.513, 8.074, 17.754], [8.508, 8.107, 19.766], [9.602, 8.149, 17.701], [3.485, 2.949, 12.164], [9.763, 4.402, 17.049], [9.448, 7.733, 13.57], [5.796, 10.059, 17.559], [1.323, 4.602, 15.757], [8.839, 5.092, 12.28], [9.104, 3.834, 14.994], [5.97, 0.975, 19.624], [7.067, 8.757, 14.982], [8.594, 6.227, 17.713]]}, "notes_on_the_results": {"known_limit": "Where our DFT code holds a lanthanide's 4f shell in the core, it uses pslibrary's PAW files with an added f projector. That projector was set by agreement with VASP, so a repeat in VASP isn't wholly independent. "}, "run_times": ["melt and quench of 2 cells with the learned potential PET-MAD, 64 runs (164 atoms): 1,963 to 4,196 s each on 4 vCPUs (AMD EPYC, Intel Xeon).", "r²SCAN relaxation in VASP, 128 runs (164 atoms): 984 to 3,728 s each on 16 vCPUs (AMD EPYC, Intel Xeon).", "HSE06 single point in VASP, 4 runs (164 atoms): 1,331 to 1,927 s each on 16 vCPUs (AMD EPYC, Intel Xeon)."]}